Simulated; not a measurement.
{"material": "amorphous Al₀.₆Mg₀.₄O₁.₁₁N₀.₁₂ on GaN", "family": "amorphous insulators on GaN and silicon carbide", "design": {"channel": "GaN", "host": "Al", "guest": "Mg", "share": 0.4, "nitrogen": 0.1}, "what": "one periodic stack of amorphous Al₀.₆Mg₀.₄O₁.₁₁N₀.₁₂ and GaN(0001), with two interfaces", "formula": "Al36Ga120Mg24H18N128O75", "method": "Quenched from the melt with the learned potential PET-MAD, and partly relaxed in r²SCAN with the channel's inner planes held. The barriers use this stack's line-up, HSE06 edges for the channel, and dielectric-dependent PBE0 edges for the vibrating glass. The channel is two mirrored halves, whose backs are capped with hydrogen and face each other across a gap.", "check_against_measurements": {"summary": "Barriers for holes were compared with 18 photoemission values from three groups, mostly of simple oxides on GaN. A change of insulator within one group's values was 0.63 eV off, against 1.03 eV for predicting no change, but among the metal oxides alone it was hardly better than predicting no change. Barriers for electrons failed the same check (1.6 eV off, no better than no change), and oxynitrides, the interface's own dipole and the other properties are unchecked.", "properties": {"barrier for holes": {"bar": "missed, with an error in a change of 0.63 eV, where 0.5 was allowed and predicting no change gives 1.03", "least_change_taken_as_resolved": "0.65 eV"}}, "failed": {"barrier for electrons": "an error in a change of 1.63 eV, against a bar of 0.50 and 1.60 for predicting no change"}}, "known_limit": "Against 12 measured cases on GaN and SiC, ten of this method's conduction edges were within about 0.8 eV, as often high as low. MgO's was about 3 eV too low, and that of an oxide of Al and Ti 1.5 eV too high. So a change in the barrier for electrons between insulators was no better than predicting none.", "caveats": ["By our own rule, a cell is partly crystallised if its cations' strongest Bragg peak is over half a perfect crystal's. Glassy ones have 0.15 to 0.4 of it, and some lie between.", "The hybrid's gaps of these glasses can miss those of real films by about 2 eV either way. Silica's is 9.9 eV against a measured 8.9 (Afanas'ev and Stesmans, 2000), and MgO's barriers on GaN are 2.3 eV for holes and 0.1 for electrons, against a measured 1.2 and 2.8 (Supardan and colleagues, 2019)."], "against_photoemission": "This very pair wasn't compared. In the check's Al₂O₃ on GaN, the insulator's conduction edge over the channel's valence edge is 0.13 eV above the median of 3 series of measurements (whose values span 0.8 eV), and the barrier for holes is within 0.1 eV of the median of 2 series of measurements (whose values span 0.8 eV). In the check's Al₀.₆₄Ti₀.₃₆O₁.₆₈ on GaN, the insulator's conduction edge over the channel's valence edge is 1.55 eV above one group's measured value, and the barrier for holes is 0.66 eV above one group's measured value. Nitrogen moves the valence edge, and this design may miss by another amount.", "quench_ps": 13.8, "partly_crystallised": false, "strongest_bragg_peak_of_the_cations": 0.211, "barriers_ev": {"electrons": 1.573, "holes": 1.174}, "r2scan_gap_at_one_k_point_ev": 1.457, "largest_force_left_ev_angstrom": 0.061, "structure_from_learned_potential": {"lattice_angstrom": [[9.567, 5.524, 0.0], [-9.567, 5.524, 0.0], [0.0, 0.0, 45.896]], "sites_fractional": [["Ga", 0.0111, 0.5021, 0.6126], ["Ga", 0.1787, 0.8354, 0.6134], ["Ga", 0.0139, 0.0017, 0.6115], ["Ga", 0.1775, 0.3442, 0.6129], ["Ga", 0.3392, 0.6694, 0.6105], ["Ga", 0.3416, 0.1722, 0.6127], ["Ga", 0.5017, 0.5018, 0.6105], ["Ga", 0.6815, 0.8387, 0.6104], ["Ga", 0.5117, 0.0035, 0.61], ["Ga", 0.6755, 0.3379, 0.6092], ["Ga", 0.8366, 0.6655, 0.6113], ["Ga", 0.8478, 0.1763, 0.6059], ["N", 0.1737, 0.671, 0.5978], ["N", 0.3424, 0.0054, 0.5986], ["N", 0.1755, 0.1714, 0.5985], ["N", 0.3408, 0.5062, 0.5961], ["N", 0.5106, 0.8355, 0.5974], ["N", 0.5061, 0.3355, 0.5981], ["N", 0.6715, 0.6675, 0.5973], ["N", 0.8473, 0.0047, 0.5973], ["N", 0.6745, 0.1713, 0.5956], ["N", 0.8428, 0.503, 0.5971], ["N", 0.008, 0.832, 0.5987], ["N", 0.0134, 0.3429, 0.5953], ["Ga", 0.167, 0.6671, 0.5551], ["Ga", 0.3339, 0.0007, 0.5553], ["Ga", 0.1678, 0.168, 0.5554], ["Ga", 0.3335, 0.5004, 0.5544], ["Ga", 0.501, 0.8329, 0.5547], ["Ga", 0.5001, 0.3332, 0.5547], ["Ga", 0.6669, 0.6662, 0.5546], ["Ga", 0.8352, 0.9999, 0.5542], ["Ga", 0.6669, 0.1672, 0.5536], ["Ga", 0.8353, 0.5006, 0.5547], ["Ga", 0.0013, 0.8328, 0.5553], ["Ga", 0.0031, 0.3364, 0.5538], ["N", 0.0, 0.5, 0.5408], ["N", 0.1667, 0.8333, 0.5408], ["N", 0.0, 0.0, 0.5408], ["N", 0.1667, 0.3333, 0.5408], ["N", 0.3333, 0.6667, 0.5408], ["N", 0.3333, 0.1667, 0.5408], ["N", 0.5, 0.5, 0.5408], ["N", 0.6667, 0.8333, 0.5408], ["N", 0.5, 0.0, 0.5408], ["N", 0.6667, 0.3333, 0.5408], ["N", 0.8333, 0.6667, 0.5408], ["N", 0.8333, 0.1667, 0.5408], ["Ga", 0.0, 0.5, 0.4982], ["Ga", 0.1667, 0.8333, 0.4982], ["Ga", 0.0, 0.0, 0.4982], ["Ga", 0.1667, 0.3333, 0.4982], ["Ga", 0.3333, 0.6667, 0.4982], ["Ga", 0.3333, 0.1667, 0.4982], ["Ga", 0.5, 0.5, 0.4982], ["Ga", 0.6667, 0.8333, 0.4982], ["Ga", 0.5, 0.0, 0.4982], ["Ga", 0.6667, 0.3333, 0.4982], ["Ga", 0.8333, 0.6667, 0.4982], ["Ga", 0.8333, 0.1667, 0.4982], ["N", 0.1667, 0.6667, 0.4842], ["N", 0.3333, 1.0, 0.4842], ["N", 0.1667, 0.1667, 0.4842], ["N", 0.3333, 0.5, 0.4842], ["N", 0.5, 0.8333, 0.4842], ["N", 0.5, 0.3333, 0.4842], ["N", 0.6667, 0.6667, 0.4842], ["N", 0.8333, 1.0, 0.4842], ["N", 0.6667, 0.1667, 0.4842], ["N", 0.8333, 0.5, 0.4842], ["N", 0.0, 0.8333, 0.4842], ["N", 1.0, 0.3333, 0.4842], ["Ga", 0.1667, 0.6667, 0.4416], ["Ga", 0.3333, 1.0, 0.4416], ["Ga", 0.1667, 0.1667, 0.4416], ["Ga", 0.3333, 0.5, 0.4416], ["Ga", 0.5, 0.8333, 0.4416], ["Ga", 0.5, 0.3333, 0.4416], ["Ga", 0.6667, 0.6667, 0.4416], ["Ga", 0.8333, 1.0, 0.4416], ["Ga", 0.6667, 0.1667, 0.4416], ["Ga", 0.8333, 0.5, 0.4416], ["Ga", 0.0, 0.8333, 0.4416], ["Ga", 1.0, 0.3333, 0.4416], ["N", 0.0, 0.5, 0.4276], ["N", 0.1667, 0.8333, 0.4276], ["N", 0.0, 0.0, 0.4276], ["N", 0.1667, 0.3333, 0.4276], ["N", 0.3333, 0.6667, 0.4276], ["N", 0.3333, 0.1667, 0.4276], ["N", 0.5, 0.5, 0.4276], ["N", 0.6667, 0.8333, 0.4276], ["N", 0.5, 0.0, 0.4276], ["N", 0.6667, 0.3333, 0.4276], ["N", 0.8333, 0.6667, 0.4276], ["N", 0.8333, 0.1667, 0.4276], ["Ga", 0.0, 0.5, 0.385], ["Ga", 0.1667, 0.8333, 0.385], ["Ga", 0.0, 0.0, 0.385], ["Ga", 0.1667, 0.3333, 0.385], ["Ga", 0.3333, 0.6667, 0.385], ["Ga", 0.3333, 0.1667, 0.385], ["Ga", 0.5, 0.5, 0.385], ["Ga", 0.6667, 0.8333, 0.385], ["Ga", 0.5, 0.0, 0.385], ["Ga", 0.6667, 0.3333, 0.385], ["Ga", 0.8333, 0.6667, 0.385], ["Ga", 0.8333, 0.1667, 0.385], ["N", 0.1667, 0.6667, 0.371], ["N", 0.3333, 1.0, 0.371], ["N", 0.1667, 0.1667, 0.371], ["N", 0.3333, 0.5, 0.371], ["N", 0.5, 0.8333, 0.371], ["N", 0.5, 0.3333, 0.371], ["N", 0.6667, 0.6667, 0.371], ["N", 0.8333, 1.0, 0.371], ["N", 0.6667, 0.1667, 0.371], ["N", 0.8333, 0.5, 0.371], ["N", 0.0, 0.8333, 0.371], ["N", 1.0, 0.3333, 0.371], ["H", 0.3333, 1.0, 0.3488], ["H", 0.1667, 0.1667, 0.3488], ["H", 0.3333, 0.5, 0.3488], ["H", 0.5, 0.8333, 0.3488], ["H", 0.6667, 0.6667, 0.3488], ["H", 0.6667, 0.1667, 0.3488], ["H", 0.8333, 0.5, 0.3488], ["H", 0.0, 0.8333, 0.3488], ["H", 1.0, 0.3333, 0.3488], ["Ga", 0.0053, 0.4994, 0.0024], ["Ga", 0.1634, 0.8278, 0.0013], ["Ga", 0.9987, 0.9967, 0.999], ["Ga", 0.156, 0.3265, 0.0003], ["Ga", 0.3335, 0.667, 0.0006], ["Ga", 0.3317, 0.169, 0.0011], ["Ga", 0.4956, 0.5044, 0.9981], ["Ga", 0.6659, 0.8394, 0.0003], ["Ga", 0.4992, 0.0005, 0.0007], ["Ga", 0.6635, 0.3314, 0.0009], ["Ga", 0.8339, 0.6618, 0.9977], ["Ga", 0.834, 0.1713, 0.9979], ["N", 0.1686, 0.6671, 0.0154], ["N", 0.3307, 0.999, 0.0134], ["N", 0.1621, 0.1619, 0.0145], ["N", 0.3274, 0.4962, 0.0137], ["N", 0.501, 0.8355, 0.0151], ["N", 0.4983, 0.3388, 0.0137], ["N", 0.6686, 0.669, 0.011], ["N", 0.8346, 0.0026, 0.0129], ["N", 0.6657, 0.1666, 0.0142], ["N", 0.8342, 0.4993, 0.0133], ["N", 0.9952, 0.8282, 0.0133], ["N", 0.9953, 0.3304, 0.0153], ["Ga", 0.1675, 0.6669, 0.0574], ["Ga", 0.3333, 0.0, 0.0565], ["Ga", 0.1658, 0.1659, 0.0567], ["Ga", 0.3325, 0.4992, 0.0562], ["Ga", 0.5003, 0.8338, 0.0571], ["Ga", 0.4997, 0.3345, 0.0564], ["Ga", 0.6671, 0.6667, 0.0556], ["Ga", 0.834, 0.0011, 0.0559], ["Ga", 0.6673, 0.1666, 0.0565], ["Ga", 0.8334, 0.5003, 0.0564], ["Ga", 0.999, 0.8327, 0.0563], ["Ga", 0.9992, 0.3322, 0.0572], ["N", 0.0, 0.5, 0.0705], ["N", 0.1667, 0.8333, 0.0705], ["N", 0.0, 0.0, 0.0705], ["N", 0.1667, 0.3333, 0.0705], ["N", 0.3333, 0.6667, 0.0705], ["N", 0.3333, 0.1667, 0.0705], ["N", 0.5, 0.5, 0.0705], ["N", 0.6667, 0.8333, 0.0705], ["N", 0.5, 0.0, 0.0705], ["N", 0.6667, 0.3333, 0.0705], ["N", 0.8333, 0.6667, 0.0705], ["N", 0.8333, 0.1667, 0.0705], ["Ga", 0.0, 0.5, 0.1132], ["Ga", 0.1667, 0.8333, 0.1132], ["Ga", 0.0, 0.0, 0.1132], ["Ga", 0.1667, 0.3333, 0.1132], ["Ga", 0.3333, 0.6667, 0.1132], ["Ga", 0.3333, 0.1667, 0.1132], ["Ga", 0.5, 0.5, 0.1132], ["Ga", 0.6667, 0.8333, 0.1132], ["Ga", 0.5, 0.0, 0.1132], ["Ga", 0.6667, 0.3333, 0.1132], ["Ga", 0.8333, 0.6667, 0.1132], ["Ga", 0.8333, 0.1667, 0.1132], ["N", 0.1667, 0.6667, 0.1271], ["N", 0.3333, 1.0, 0.1271], ["N", 0.1667, 0.1667, 0.1271], ["N", 0.3333, 0.5, 0.1271], ["N", 0.5, 0.8333, 0.1271], ["N", 0.5, 0.3333, 0.1271], ["N", 0.6667, 0.6667, 0.1271], ["N", 0.8333, 1.0, 0.1271], ["N", 0.6667, 0.1667, 0.1271], ["N", 0.8333, 0.5, 0.1271], ["N", 0.0, 0.8333, 0.1271], ["N", 1.0, 0.3333, 0.1271], ["Ga", 0.1667, 0.6667, 0.1698], ["Ga", 0.3333, 1.0, 0.1698], ["Ga", 0.1667, 0.1667, 0.1698], ["Ga", 0.3333, 0.5, 0.1698], ["Ga", 0.5, 0.8333, 0.1698], ["Ga", 0.5, 0.3333, 0.1698], ["Ga", 0.6667, 0.6667, 0.1698], ["Ga", 0.8333, 1.0, 0.1698], ["Ga", 0.6667, 0.1667, 0.1698], ["Ga", 0.8333, 0.5, 0.1698], ["Ga", 0.0, 0.8333, 0.1698], ["Ga", 1.0, 0.3333, 0.1698], ["N", 0.0, 0.5, 0.1837], ["N", 0.1667, 0.8333, 0.1837], ["N", 0.0, 0.0, 0.1837], ["N", 0.1667, 0.3333, 0.1837], ["N", 0.3333, 0.6667, 0.1837], ["N", 0.3333, 0.1667, 0.1837], ["N", 0.5, 0.5, 0.1837], ["N", 0.6667, 0.8333, 0.1837], ["N", 0.5, 0.0, 0.1837], ["N", 0.6667, 0.3333, 0.1837], ["N", 0.8333, 0.6667, 0.1837], ["N", 0.8333, 0.1667, 0.1837], ["Ga", 0.0, 0.5, 0.2264], ["Ga", 0.1667, 0.8333, 0.2264], ["Ga", 0.0, 0.0, 0.2264], ["Ga", 0.1667, 0.3333, 0.2264], ["Ga", 0.3333, 0.6667, 0.2264], ["Ga", 0.3333, 0.1667, 0.2264], ["Ga", 0.5, 0.5, 0.2264], ["Ga", 0.6667, 0.8333, 0.2264], ["Ga", 0.5, 0.0, 0.2264], ["Ga", 0.6667, 0.3333, 0.2264], ["Ga", 0.8333, 0.6667, 0.2264], ["Ga", 0.8333, 0.1667, 0.2264], ["N", 0.1667, 0.6667, 0.2403], ["N", 0.3333, 1.0, 0.2403], ["N", 0.1667, 0.1667, 0.2403], ["N", 0.3333, 0.5, 0.2403], ["N", 0.5, 0.8333, 0.2403], ["N", 0.5, 0.3333, 0.2403], ["N", 0.6667, 0.6667, 0.2403], ["N", 0.8333, 1.0, 0.2403], ["N", 0.6667, 0.1667, 0.2403], ["N", 0.8333, 0.5, 0.2403], ["N", 0.0, 0.8333, 0.2403], ["N", 1.0, 0.3333, 0.2403], ["H", 0.3333, 1.0, 0.2625], ["H", 0.1667, 0.1667, 0.2625], ["H", 0.3333, 0.5, 0.2625], ["H", 0.5, 0.8333, 0.2625], ["H", 0.6667, 0.6667, 0.2625], ["H", 0.6667, 0.1667, 0.2625], ["H", 0.8333, 0.5, 0.2625], ["H", 0.0, 0.8333, 0.2625], ["H", 1.0, 0.3333, 0.2625], ["O", 0.4178, 0.7462, 0.9108], ["O", 0.0265, 0.5181, 0.7445], ["Mg", 0.4855, 0.1794, 0.9385], ["O", 0.822, 0.8076, 0.701], ["O", 0.653, 0.692, 0.748], ["O", 0.7139, 0.1831, 0.6976], ["Al", 0.3217, 0.0931, 0.7418], ["Al", 0.7939, 0.3346, 0.8271], ["Al", 0.3732, 0.5038, 0.8403], ["O", 0.6277, 0.6917, 0.9142], ["O", 0.5921, 0.3888, 0.9097], ["O", 0.3339, 0.0137, 0.9177], ["O", 0.7982, 0.2179, 0.7561], ["Al", 0.5464, 0.8373, 0.8244], ["Mg", 0.2455, 0.6689, 0.8806], ["O", 0.2478, 0.4982, 0.8659], ["Mg", 0.6428, 0.4591, 0.7958], ["Al", 0.0417, 0.7421, 0.877], ["O", 0.6456, 0.3299, 0.9613], ["Al", 0.5557, 0.6668, 0.7841], ["O", 0.6963, 0.334, 0.6509], ["N", 0.1372, 0.935, 0.8685], ["Al", 0.3014, 0.3555, 0.7779], ["O", 0.6987, 0.9756, 0.7302], ["O", 0.3245, 0.1748, 0.9607], ["Al", 0.8707, 0.9282, 0.673], ["O", 0.8794, 0.4601, 0.9225], ["O", 0.2944, 0.3473, 0.9071], ["Mg", 0.5353, 0.8329, 0.6669], ["O", 0.4806, 0.9404, 0.8119], ["Mg", 0.097, 0.91, 0.8246], ["O", 0.7529, 0.1949, 0.8501], ["O", 0.5658, 0.4205, 0.6967], ["Mg", 0.8238, 0.1277, 0.8832], ["Mg", 0.989, 0.3487, 0.7734], ["O", 0.9521, 0.4322, 0.8089], ["Al", 0.8411, 0.503, 0.6637], ["O", 0.2216, 0.8666, 0.6541], ["Al", 0.3221, 0.5253, 0.6751], ["N", 0.8339, 0.1771, 0.9563], ["Mg", 0.494, 0.4944, 0.9018], ["O", 0.0021, 0.3309, 0.7034], ["Al", 0.9461, 0.3539, 0.9386], ["O", 0.0005, 0.5218, 0.6527], ["Al", 0.5006, 0.6962, 0.9409], ["O", 0.646, 0.0312, 0.9074], ["Mg", 0.5435, 0.7718, 0.7261], ["N", 0.1777, 0.3714, 0.6522], ["O", 0.7361, 0.4515, 0.8387], ["Mg", 0.2336, 0.5992, 0.7555], ["Al", 0.6577, 0.2522, 0.7645], ["O", 0.1972, 0.673, 0.7915], ["O", 0.228, 0.5793, 0.699], ["O", 0.9102, 0.0923, 0.685], ["O", 0.4708, 0.484, 0.6505], ["O", 0.9494, 0.7338, 0.7418], ["Al", 0.8298, 0.7987, 0.739], ["O", 0.8603, 0.6958, 0.8723], ["Mg", 0.7379, 0.7912, 0.8778], ["Al", 0.8164, 0.6358, 0.8355], ["Al", 0.1243, 0.8332, 0.7279], ["O", 0.8618, 0.2171, 0.6451], ["Al", 0.5221, 0.887, 0.8874], ["O", 0.3652, 0.7033, 0.9621], ["O", 0.0042, 0.2949, 0.9069], ["N", 0.8912, 0.9783, 0.9007], ["Al", 0.6677, 0.0277, 0.9452], ["O", 0.0382, 0.5078, 0.9624], ["Mg", 0.3086, 0.3387, 0.9476], ["Al", 0.4094, 0.3407, 0.6755], ["Al", 0.0663, 0.6142, 0.8168], ["O", 0.4733, 0.5254, 0.9575], ["Al", 0.8173, 0.8465, 0.8056], ["Al", 0.7012, 0.1781, 0.66], ["Mg", 0.5497, 0.1041, 0.8346], ["O", 0.1174, 0.7162, 0.7022], ["O", 0.9028, 0.9205, 0.7696], ["O", 0.9928, 0.1496, 0.7387], ["Al", 0.0459, 0.5145, 0.7044], ["O", 0.1275, 0.296, 0.961], ["O", 0.1142, 0.7089, 0.9093], ["Al", 0.0598, 0.0931, 0.7705], ["Mg", 0.6587, 0.3235, 0.7113], ["Al", 0.1062, 0.1967, 0.8226], ["Al", 0.3238, 0.0085, 0.8789], ["Al", 0.1609, 0.3402, 0.8863], ["Mg", 0.1779, 0.9903, 0.9434], ["Al", 0.8848, 0.5496, 0.741], ["O", 0.6157, 0.8586, 0.8598], ["N", 0.2418, 0.2002, 0.7533], ["O", 0.4499, 0.1592, 0.8608], ["O", 0.2488, 0.9161, 0.7559], ["Mg", 0.5716, 0.3565, 0.8667], ["O", 0.5098, 0.0126, 0.9596], ["Mg", 0.8141, 0.828, 0.9354], ["O", 0.9959, 0.9744, 0.9581], ["O", 0.7121, 0.8421, 0.6511], ["O", 0.4787, 0.4732, 0.7761], ["N", 0.7123, 0.4374, 0.7544], ["Mg", 0.3268, 0.836, 0.9383], ["O", 0.8002, 0.6265, 0.651], ["O", 0.8608, 0.489, 0.7019], ["Al", 0.7291, 0.4595, 0.9349], ["O", 0.6801, 0.8815, 0.7976], ["O", 0.6412, 0.2535, 0.8026], ["Mg", 0.7822, 0.0394, 0.7707], ["O", 0.1416, 0.0766, 0.8043], ["O", 0.3449, 0.6888, 0.651], ["O", 0.0308, 0.9752, 0.6532], ["N", 0.7081, 0.6606, 0.8084], ["Mg", 0.3561, 0.8471, 0.7806], ["O", 0.1951, 0.4087, 0.7578], ["O", 0.6595, 0.86, 0.9579], ["O", 0.0952, 0.6455, 0.8545], ["O", 0.2635, 0.3591, 0.8156], ["Mg", 0.5655, 0.4879, 0.7371], ["O", 0.9142, 0.9262, 0.8372], ["Mg", 0.6501, 0.6327, 0.6747], ["Al", 0.2668, 0.7518, 0.6803], ["O", 0.1481, 0.8067, 0.9606], ["O", 0.0861, 0.1904, 0.8608], ["Al", 0.8473, 0.1502, 0.7175], ["O", 0.4501, 0.6542, 0.8177], ["N", 0.5081, 0.1595, 0.7394], ["O", 0.2994, 0.3658, 0.7006], ["O", 0.1982, 0.9987, 0.7079], ["O", 0.9864, 0.1805, 0.7946], ["Mg", 0.5524, 0.0279, 0.7187], ["Al", 0.1657, 0.2884, 0.7277], ["Al", 0.1949, 0.0016, 0.6692], ["O", 0.4367, 0.7255, 0.7619], ["O", 0.5001, 0.6574, 0.6909], ["O", 0.4276, 0.8611, 0.6988], ["O", 0.3327, 0.1725, 0.6563], ["Al", 0.0094, 0.2646, 0.6682], ["O", 0.9773, 0.713, 0.8151], ["O", 0.5667, 0.0165, 0.6486], ["Mg", 0.9838, 0.1303, 0.9372], ["Al", 0.0125, 0.0026, 0.8714], ["Al", 0.0141, 0.6351, 0.9416], ["O", 0.498, 0.4831, 0.8592], ["O", 0.3794, 0.8844, 0.8703], ["O", 0.8452, 0.639, 0.9534]]}, "structure_after_r2scan": {"lattice_angstrom": [[9.567, 5.524, 0.0], [-9.567, 5.524, 0.0], [0.0, 0.0, 45.896]], "sites_fractional": [["Ga", 0.0065, 0.5003, 0.6128], ["Ga", 0.1746, 0.8328, 0.6135], ["Ga", 0.0099, 0.9995, 0.6119], ["Ga", 0.1726, 0.3416, 0.6132], ["Ga", 0.3353, 0.6668, 0.6107], ["Ga", 0.3378, 0.1697, 0.6132], ["Ga", 0.4976, 0.499, 0.6111], ["Ga", 0.6772, 0.8364, 0.6108], ["Ga", 0.5078, 0.0009, 0.6102], ["Ga", 0.6721, 0.3355, 0.6095], ["Ga", 0.8325, 0.663, 0.6118], ["Ga", 0.8438, 0.1743, 0.6065], ["N", 0.1703, 0.669, 0.5977], ["N", 0.3389, 0.0033, 0.5987], ["N", 0.1722, 0.1688, 0.5986], ["N", 0.3374, 0.5037, 0.5963], ["N", 0.507, 0.8333, 0.5975], ["N", 0.5026, 0.3332, 0.5982], ["N", 0.6678, 0.6654, 0.5975], ["N", 0.8439, 0.0029, 0.5976], ["N", 0.671, 0.1691, 0.5957], ["N", 0.8385, 0.5009, 0.5971], ["N", 0.0043, 0.8299, 0.5988], ["N", 0.009, 0.3409, 0.5953], ["Ga", 0.1666, 0.6668, 0.5552], ["Ga", 0.3336, 0.0006, 0.5555], ["Ga", 0.1675, 0.1677, 0.5556], ["Ga", 0.3332, 0.5002, 0.5547], ["Ga", 0.5007, 0.8328, 0.5549], ["Ga", 0.4998, 0.333, 0.555], ["Ga", 0.6666, 0.666, 0.555], ["Ga", 0.8351, 0.9998, 0.5546], ["Ga", 0.6667, 0.1671, 0.5538], ["Ga", 0.8349, 0.5005, 0.5549], ["Ga", 0.0008, 0.8324, 0.5556], ["Ga", 0.0027, 0.3362, 0.5541], ["N", 0.0, 0.5, 0.5408], ["N", 0.1667, 0.8333, 0.5408], ["N", 0.0, 0.0, 0.5408], ["N", 0.1667, 0.3333, 0.5408], ["N", 0.3333, 0.6667, 0.5408], ["N", 0.3333, 0.1667, 0.5408], ["N", 0.5, 0.5, 0.5408], ["N", 0.6667, 0.8333, 0.5408], ["N", 0.5, 0.0, 0.5408], ["N", 0.6667, 0.3333, 0.5408], ["N", 0.8333, 0.6667, 0.5408], ["N", 0.8333, 0.1667, 0.5408], ["Ga", 0.0, 0.5, 0.4982], ["Ga", 0.1667, 0.8333, 0.4982], ["Ga", 0.0, 0.0, 0.4982], ["Ga", 0.1667, 0.3333, 0.4982], ["Ga", 0.3333, 0.6667, 0.4982], ["Ga", 0.3333, 0.1667, 0.4982], ["Ga", 0.5, 0.5, 0.4982], ["Ga", 0.6667, 0.8333, 0.4982], ["Ga", 0.5, 0.0, 0.4982], ["Ga", 0.6667, 0.3333, 0.4982], ["Ga", 0.8333, 0.6667, 0.4982], ["Ga", 0.8333, 0.1667, 0.4982], ["N", 0.1667, 0.6667, 0.4842], ["N", 0.3333, 1.0, 0.4842], ["N", 0.1667, 0.1667, 0.4842], ["N", 0.3333, 0.5, 0.4842], ["N", 0.5, 0.8333, 0.4842], ["N", 0.5, 0.3333, 0.4842], ["N", 0.6667, 0.6667, 0.4842], ["N", 0.8333, 1.0, 0.4842], ["N", 0.6667, 0.1667, 0.4842], ["N", 0.8333, 0.5, 0.4842], ["N", 0.0, 0.8333, 0.4842], ["N", 1.0, 0.3333, 0.4842], ["Ga", 0.1667, 0.6667, 0.4416], ["Ga", 0.3333, 1.0, 0.4416], ["Ga", 0.1667, 0.1667, 0.4416], ["Ga", 0.3333, 0.5, 0.4416], ["Ga", 0.5, 0.8333, 0.4416], ["Ga", 0.5, 0.3333, 0.4416], ["Ga", 0.6667, 0.6667, 0.4416], ["Ga", 0.8333, 1.0, 0.4416], ["Ga", 0.6667, 0.1667, 0.4416], ["Ga", 0.8333, 0.5, 0.4416], ["Ga", 0.0, 0.8333, 0.4416], ["Ga", 1.0, 0.3333, 0.4416], ["N", 0.0, 0.5, 0.4276], ["N", 0.1667, 0.8333, 0.4276], ["N", 0.0, 0.0, 0.4276], ["N", 0.1667, 0.3333, 0.4276], ["N", 0.3333, 0.6667, 0.4276], ["N", 0.3333, 0.1667, 0.4276], ["N", 0.5, 0.5, 0.4276], ["N", 0.6667, 0.8333, 0.4276], ["N", 0.5, 0.0, 0.4276], ["N", 0.6667, 0.3333, 0.4276], ["N", 0.8333, 0.6667, 0.4276], ["N", 0.8333, 0.1667, 0.4276], ["Ga", 0.0, 0.5, 0.385], ["Ga", 0.1667, 0.8333, 0.385], ["Ga", 0.0, 0.0, 0.385], ["Ga", 0.1667, 0.3333, 0.385], ["Ga", 0.3333, 0.6667, 0.385], ["Ga", 0.3333, 0.1667, 0.385], ["Ga", 0.5, 0.5, 0.385], ["Ga", 0.6667, 0.8333, 0.385], ["Ga", 0.5, 0.0, 0.385], ["Ga", 0.6667, 0.3333, 0.385], ["Ga", 0.8333, 0.6667, 0.385], ["Ga", 0.8333, 0.1667, 0.385], ["N", 0.1667, 0.6667, 0.371], ["N", 0.3333, 1.0, 0.371], ["N", 0.1667, 0.1667, 0.371], ["N", 0.3333, 0.5, 0.371], ["N", 0.5, 0.8333, 0.371], ["N", 0.5, 0.3333, 0.371], ["N", 0.6667, 0.6667, 0.371], ["N", 0.8333, 1.0, 0.371], ["N", 0.6667, 0.1667, 0.371], ["N", 0.8333, 0.5, 0.371], ["N", 0.0, 0.8333, 0.371], ["N", 1.0, 0.3333, 0.371], ["H", 0.3333, 1.0, 0.3488], ["H", 0.1667, 0.1667, 0.3488], ["H", 0.3333, 0.5, 0.3488], ["H", 0.5, 0.8333, 0.3488], ["H", 0.6667, 0.6667, 0.3488], ["H", 0.6667, 0.1667, 0.3488], ["H", 0.8333, 0.5, 0.3488], ["H", 0.0, 0.8333, 0.3488], ["H", 1.0, 0.3333, 0.3488], ["Ga", 0.0022, 0.4983, 0.0021], ["Ga", 0.1598, 0.8267, 0.0012], ["Ga", 0.9957, 0.9963, 0.999], ["Ga", 0.1532, 0.3254, 0.0004], ["Ga", 0.3304, 0.6661, 0.0008], ["Ga", 0.3283, 0.1678, 0.001], ["Ga", 0.4921, 0.503, 0.9981], ["Ga", 0.6629, 0.8388, 0.0001], ["Ga", 0.4959, 0.9997, 0.0007], ["Ga", 0.6605, 0.3309, 0.0006], ["Ga", 0.8306, 0.6614, 0.9977], ["Ga", 0.8308, 0.171, 0.9978], ["N", 0.1654, 0.6659, 0.0154], ["N", 0.3276, 0.998, 0.0135], ["N", 0.1596, 0.1611, 0.0147], ["N", 0.3247, 0.4955, 0.0139], ["N", 0.4985, 0.835, 0.0151], ["N", 0.4954, 0.3377, 0.0137], ["N", 0.6653, 0.6683, 0.0111], ["N", 0.8316, 0.0022, 0.0129], ["N", 0.6627, 0.1663, 0.0142], ["N", 0.8313, 0.4989, 0.0132], ["N", 0.9923, 0.8277, 0.0135], ["N", 0.9927, 0.3301, 0.0153], ["Ga", 0.1671, 0.6667, 0.0572], ["Ga", 0.333, 0.9999, 0.0564], ["Ga", 0.1655, 0.1659, 0.0566], ["Ga", 0.3321, 0.499, 0.0562], ["Ga", 0.5001, 0.8338, 0.0569], ["Ga", 0.4993, 0.3344, 0.0562], ["Ga", 0.6668, 0.6668, 0.0555], ["Ga", 0.8337, 0.0011, 0.0558], ["Ga", 0.667, 0.1666, 0.0563], ["Ga", 0.8331, 0.5002, 0.0562], ["Ga", 0.9986, 0.8327, 0.0562], ["Ga", 0.9989, 0.3323, 0.057], ["N", 0.0, 0.5, 0.0705], ["N", 0.1667, 0.8333, 0.0705], ["N", 0.0, 0.0, 0.0705], ["N", 0.1667, 0.3333, 0.0705], ["N", 0.3333, 0.6667, 0.0705], ["N", 0.3333, 0.1667, 0.0705], ["N", 0.5, 0.5, 0.0705], ["N", 0.6667, 0.8333, 0.0705], ["N", 0.5, 0.0, 0.0705], ["N", 0.6667, 0.3333, 0.0705], ["N", 0.8333, 0.6667, 0.0705], ["N", 0.8333, 0.1667, 0.0705], ["Ga", 0.0, 0.5, 0.1132], ["Ga", 0.1667, 0.8333, 0.1132], ["Ga", 0.0, 0.0, 0.1132], ["Ga", 0.1667, 0.3333, 0.1132], ["Ga", 0.3333, 0.6667, 0.1132], ["Ga", 0.3333, 0.1667, 0.1132], ["Ga", 0.5, 0.5, 0.1132], ["Ga", 0.6667, 0.8333, 0.1132], ["Ga", 0.5, 0.0, 0.1132], ["Ga", 0.6667, 0.3333, 0.1132], ["Ga", 0.8333, 0.6667, 0.1132], ["Ga", 0.8333, 0.1667, 0.1132], ["N", 0.1667, 0.6667, 0.1271], ["N", 0.3333, 1.0, 0.1271], ["N", 0.1667, 0.1667, 0.1271], ["N", 0.3333, 0.5, 0.1271], ["N", 0.5, 0.8333, 0.1271], ["N", 0.5, 0.3333, 0.1271], ["N", 0.6667, 0.6667, 0.1271], ["N", 0.8333, 1.0, 0.1271], ["N", 0.6667, 0.1667, 0.1271], ["N", 0.8333, 0.5, 0.1271], ["N", 0.0, 0.8333, 0.1271], ["N", 1.0, 0.3333, 0.1271], ["Ga", 0.1667, 0.6667, 0.1698], ["Ga", 0.3333, 1.0, 0.1698], ["Ga", 0.1667, 0.1667, 0.1698], ["Ga", 0.3333, 0.5, 0.1698], ["Ga", 0.5, 0.8333, 0.1698], ["Ga", 0.5, 0.3333, 0.1698], ["Ga", 0.6667, 0.6667, 0.1698], ["Ga", 0.8333, 1.0, 0.1698], ["Ga", 0.6667, 0.1667, 0.1698], ["Ga", 0.8333, 0.5, 0.1698], ["Ga", 0.0, 0.8333, 0.1698], ["Ga", 1.0, 0.3333, 0.1698], ["N", 0.0, 0.5, 0.1837], ["N", 0.1667, 0.8333, 0.1837], ["N", 0.0, 0.0, 0.1837], ["N", 0.1667, 0.3333, 0.1837], ["N", 0.3333, 0.6667, 0.1837], ["N", 0.3333, 0.1667, 0.1837], ["N", 0.5, 0.5, 0.1837], ["N", 0.6667, 0.8333, 0.1837], ["N", 0.5, 0.0, 0.1837], ["N", 0.6667, 0.3333, 0.1837], ["N", 0.8333, 0.6667, 0.1837], ["N", 0.8333, 0.1667, 0.1837], ["Ga", 0.0, 0.5, 0.2264], ["Ga", 0.1667, 0.8333, 0.2264], ["Ga", 0.0, 0.0, 0.2264], ["Ga", 0.1667, 0.3333, 0.2264], ["Ga", 0.3333, 0.6667, 0.2264], ["Ga", 0.3333, 0.1667, 0.2264], ["Ga", 0.5, 0.5, 0.2264], ["Ga", 0.6667, 0.8333, 0.2264], ["Ga", 0.5, 0.0, 0.2264], ["Ga", 0.6667, 0.3333, 0.2264], ["Ga", 0.8333, 0.6667, 0.2264], ["Ga", 0.8333, 0.1667, 0.2264], ["N", 0.1667, 0.6667, 0.2403], ["N", 0.3333, 1.0, 0.2403], ["N", 0.1667, 0.1667, 0.2403], ["N", 0.3333, 0.5, 0.2403], ["N", 0.5, 0.8333, 0.2403], ["N", 0.5, 0.3333, 0.2403], ["N", 0.6667, 0.6667, 0.2403], ["N", 0.8333, 1.0, 0.2403], ["N", 0.6667, 0.1667, 0.2403], ["N", 0.8333, 0.5, 0.2403], ["N", 0.0, 0.8333, 0.2403], ["N", 1.0, 0.3333, 0.2403], ["H", 0.3333, 1.0, 0.2625], ["H", 0.1667, 0.1667, 0.2625], ["H", 0.3333, 0.5, 0.2625], ["H", 0.5, 0.8333, 0.2625], ["H", 0.6667, 0.6667, 0.2625], ["H", 0.6667, 0.1667, 0.2625], ["H", 0.8333, 0.5, 0.2625], ["H", 0.0, 0.8333, 0.2625], ["H", 1.0, 0.3333, 0.2625], ["O", 0.4079, 0.7406, 0.9111], ["O", 0.0167, 0.5118, 0.7451], ["Mg", 0.4776, 0.176, 0.938], ["O", 0.8123, 0.8013, 0.7013], ["O", 0.6422, 0.6849, 0.7482], ["O", 0.7046, 0.1762, 0.698], ["Al", 0.3108, 0.0852, 0.7424], ["Al", 0.7817, 0.3267, 0.8276], ["Al", 0.3606, 0.496, 0.8401], ["O", 0.6182, 0.6865, 0.9143], ["O", 0.5772, 0.3815, 0.91], ["O", 0.3244, 0.0085, 0.9179], ["O", 0.7877, 0.2106, 0.7562], ["Al", 0.5342, 0.8296, 0.8247], ["Mg", 0.2351, 0.6634, 0.8805], ["O", 0.2368, 0.4925, 0.8659], ["Mg", 0.6324, 0.4521, 0.796], ["Al", 0.029, 0.7353, 0.8771], ["O", 0.6383, 0.328, 0.9613], ["Al", 0.545, 0.6594, 0.7845], ["O", 0.6906, 0.3295, 0.651], ["N", 0.1244, 0.9286, 0.8693], ["Al", 0.2907, 0.3472, 0.7782], ["O", 0.6888, 0.968, 0.7303], ["O", 0.3174, 0.1705, 0.9607], ["Al", 0.8628, 0.9227, 0.6735], ["O", 0.8667, 0.4582, 0.922], ["O", 0.2823, 0.3428, 0.9073], ["Mg", 0.5276, 0.8279, 0.6676], ["O", 0.4666, 0.9314, 0.8125], ["Mg", 0.0848, 0.9026, 0.825], ["O", 0.7402, 0.1872, 0.8507], ["O", 0.5579, 0.4151, 0.6971], ["Mg", 0.8136, 0.1206, 0.8828], ["Mg", 0.9779, 0.3416, 0.7739], ["O", 0.9403, 0.4241, 0.8096], ["Al", 0.8337, 0.4989, 0.6643], ["O", 0.2134, 0.8613, 0.6541], ["Al", 0.3134, 0.5191, 0.6755], ["N", 0.8252, 0.1748, 0.9562], ["Mg", 0.4819, 0.4898, 0.9012], ["O", 0.9917, 0.3251, 0.7038], ["Al", 0.9316, 0.3507, 0.9378], ["O", 0.9932, 0.5216, 0.6524], ["Al", 0.4923, 0.692, 0.9409], ["O", 0.6354, 0.026, 0.9074], ["Mg", 0.532, 0.7639, 0.7267], ["N", 0.1693, 0.3661, 0.6524], ["O", 0.724, 0.4433, 0.8392], ["Mg", 0.2231, 0.5908, 0.757], ["Al", 0.6469, 0.2445, 0.7649], ["O", 0.1858, 0.665, 0.7926], ["O", 0.2177, 0.5725, 0.6986], ["O", 0.9013, 0.0864, 0.6853], ["O", 0.4627, 0.4772, 0.6508], ["O", 0.9383, 0.7265, 0.7418], ["Al", 0.819, 0.7914, 0.7395], ["O", 0.8474, 0.687, 0.8727], ["Mg", 0.7287, 0.7867, 0.8776], ["Al", 0.8037, 0.6277, 0.8358], ["Al", 0.113, 0.8258, 0.728], ["O", 0.8554, 0.2139, 0.6455], ["Al", 0.5109, 0.8814, 0.8876], ["O", 0.3578, 0.6999, 0.9624], ["O", 0.9937, 0.2924, 0.907], ["N", 0.8813, 0.9748, 0.9013], ["Al", 0.6592, 0.0238, 0.9451], ["O", 0.0256, 0.5031, 0.962], ["Mg", 0.3019, 0.3348, 0.9476], ["Al", 0.4014, 0.3345, 0.676], ["Al", 0.0534, 0.606, 0.8174], ["O", 0.466, 0.5225, 0.9579], ["Al", 0.805, 0.8396, 0.8061], ["Al", 0.6944, 0.1735, 0.6605], ["Mg", 0.5376, 0.0966, 0.8347], ["O", 0.1075, 0.7096, 0.7022], ["O", 0.8908, 0.9126, 0.7702], ["O", 0.9823, 0.1416, 0.7389], ["Al", 0.037, 0.5087, 0.7052], ["O", 0.122, 0.2909, 0.9616], ["O", 0.1035, 0.7058, 0.9097], ["Al", 0.0483, 0.0848, 0.7709], ["Mg", 0.6497, 0.3169, 0.7121], ["Al", 0.0936, 0.1902, 0.8229], ["Al", 0.3112, 0.0015, 0.8792], ["Al", 0.1491, 0.335, 0.8862], ["Mg", 0.1679, 0.9857, 0.943], ["Al", 0.8745, 0.5426, 0.7417], ["O", 0.6035, 0.8518, 0.8602], ["N", 0.2311, 0.1918, 0.7538], ["O", 0.4375, 0.1512, 0.861], ["O", 0.2359, 0.9078, 0.7562], ["Mg", 0.5582, 0.3482, 0.8668], ["O", 0.5023, 0.0091, 0.9598], ["Mg", 0.8055, 0.826, 0.9352], ["O", 0.9877, 0.9715, 0.9584], ["O", 0.7049, 0.8375, 0.6514], ["O", 0.4675, 0.4659, 0.7764], ["N", 0.7018, 0.4292, 0.7548], ["Mg", 0.3166, 0.8306, 0.9383], ["O", 0.7913, 0.621, 0.6512], ["O", 0.8522, 0.483, 0.7022], ["Al", 0.7169, 0.4574, 0.9346], ["O", 0.668, 0.8744, 0.798], ["O", 0.6305, 0.245, 0.803], ["Mg", 0.7714, 0.0319, 0.771], ["O", 0.129, 0.0693, 0.805], ["O", 0.3385, 0.6841, 0.651], ["O", 0.0234, 0.9706, 0.6533], ["N", 0.6959, 0.6534, 0.8089], ["Mg", 0.3426, 0.8397, 0.7813], ["O", 0.1846, 0.4005, 0.7581], ["O", 0.6517, 0.857, 0.958], ["O", 0.0827, 0.6376, 0.8552], ["O", 0.2508, 0.3519, 0.8157], ["Mg", 0.5566, 0.4809, 0.7377], ["O", 0.9001, 0.9185, 0.8381], ["Mg", 0.6417, 0.6267, 0.6754], ["Al", 0.257, 0.7444, 0.6805], ["O", 0.1388, 0.8026, 0.9608], ["O", 0.0729, 0.1848, 0.861], ["Al", 0.8381, 0.1438, 0.718], ["O", 0.4388, 0.647, 0.818], ["N", 0.4972, 0.1514, 0.7398], ["O", 0.2889, 0.3572, 0.7008], ["O", 0.1882, 0.9915, 0.708], ["O", 0.9742, 0.1726, 0.7948], ["Mg", 0.5428, 0.0207, 0.7192], ["Al", 0.1562, 0.2793, 0.7283], ["Al", 0.187, 0.9959, 0.6695], ["O", 0.4258, 0.7176, 0.7625], ["O", 0.4907, 0.6509, 0.6912], ["O", 0.4176, 0.8549, 0.6989], ["O", 0.3257, 0.1669, 0.6564], ["Al", 0.0016, 0.259, 0.6689], ["O", 0.9656, 0.7053, 0.8159], ["O", 0.5609, 0.0123, 0.6487], ["Mg", 0.9765, 0.1287, 0.9372], ["Al", 0.001, 0.9973, 0.8718], ["Al", 0.0023, 0.6315, 0.9415], ["O", 0.484, 0.4735, 0.859], ["O", 0.3669, 0.8775, 0.871], ["O", 0.8353, 0.6361, 0.9537]]}, "definitions": "The barrier for holes is the channel's valence edge less the insulator's, and that for electrons is the insulator's conduction edge less the channel's. By our own rule, the glass's valence edge passes over one filled level for every 20 anions, which in oxides usually puts it 0.2 to 0.7 eV under the highest, and with nitrogen can put it further. Its conduction edge passes over up to as many empty levels that are spread over fewer than ten atoms.", "run_times": ["r²SCAN and HSE06 on the channel's crystal (4 atoms): 11 s on 16 vCPUs (Intel Xeon).", "melt, quench and vibrations of the glass with PET-MAD, 6 runs (130 atoms): 2,244 to 2,586 s each on 4 vCPUs (AMD EPYC).", "r²SCAN relaxation of the glass in the DFT code, 6 runs (130 atoms): 217 to 1,119 s each on 16 vCPUs (Intel Xeon).", "levels of the glass in the DFT code, once with HSE06 and twice with dielectric-dependent PBE0, 6 runs (130 atoms): 269 to 366 s each on 16 vCPUs (Intel Xeon).", "melt and quench of the insulator on the channel with PET-MAD, 10 runs (311 atoms): 1,454 to 2,115 s each on 16 vCPUs (AMD EPYC).", "r²SCAN relaxation of the stack in the DFT code, 10 runs (401 atoms): 315 to 1,125 s each on 16 vCPUs (Intel Xeon)."]}